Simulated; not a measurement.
{"formula": "Y2AuSi", "space_group": "Amm2", "property": "orbital make-up of the electronic states", "method": {"name": "r²SCAN, with Löwdin's projections of the states", "program": "our DFT code", "known_error": "In our tests on 61 crystals, our DFT code and VASP agreed within 0.05 eV on a centre and 1 point on a share nine times in ten, but another choice of orbitals often changes a share by 10 to 60% of itself, and typically moves a centre by 0.1 eV, or by 0.3 for an early metal's d and 0.7 for a metal's p."}, "notes": ["Our DFT code projects the states on free atoms' orbitals, made orthogonal by Löwdin's method, and our own script averages over energy, so counts and shares are approximate.", "A shell's centre is the mean energy of the middle 80% of its filled states, over all its element's atoms, and its marks are the means around their 10% and 90% points. Its count includes its share of the bonds, so a formally empty shell has one too.", "Energies are from the Fermi level, and states are counted down to −12 eV, or −17 for Y 4d and Si 3p. A shell may have gaps between its marks, so its centre is a mean and needn't be a level. Weight in a distant band can pull a mark far out, and the centre too.", "Densities of states are of both spins, and are converged to about 5%, except beside narrow peaks and in dips. Those at the Fermi level are averaged over about 0.1 eV, so beside a steep edge they take in its tail.", "The rest of the states lies in shells that aren't named, such as most elements' outer s, or in no orbital, as between the atoms. Most metals' empty p shells aren't projected on, so their neighbours' counts and shares take in part of that weight.", "The d shell of Y is wide enough to take in part of the neighbours' states, so its weight in the filled states and at the Fermi level can be too high.", "These states are calculated without spin–orbit coupling, which would split Au 5d."], "values": {"filled_shells": {"Y 4d": {"electrons_per_atom": 2.0, "centre_eV": -2.37, "lower_mark_eV": -6.3, "upper_mark_eV": -0.5}, "Au 5d": {"electrons_per_atom": 9.5, "centre_eV": -5.32, "lower_mark_eV": -5.7, "upper_mark_eV": -4.5}, "Si 3p": {"electrons_per_atom": 3.4, "centre_eV": -2.25, "lower_mark_eV": -5.4, "upper_mark_eV": -0.8}}, "states_at_the_fermi_level_per_eV_per_atom": 0.33, "mean_states_per_eV_per_atom_in_ranges_from_the_fermi_level": {"−1.5 to 0 eV": 0.63, "−0.3 to 0 eV": 0.33, "0 to 0.3 eV": 0.57, "0 to 1.5 eV": 0.67}, "shares_at_the_fermi_level_percent": {"Y 4d": 67, "Si 3p": 7, "Au 5d": 4, "the rest": 22}, "states_at_the_fermi_level_per_eV_per_atom_of_its_element": {"Y 4d": 0.45, "Au 5d": 0.047, "Si 3p": 0.095}}, "structure": {"cell": {"a": 4.219, "b": 4.102, "c": 10.808}, "sites": [["Y", "2a", 0, 0, 0], ["Y", "2b", 0.5, 0, 0.2783], ["Au", "2a", 0, 0, 0.7188], ["Si", "2b", 0.5, 0, 0.5596]], "relaxed_in": "r²SCAN", "starting_structure": "a calculated one from the Open Quantum Materials Database"}, "ground_state": {"method": "r²SCAN", "program": "our DFT code", "energy_above_hull_meV_per_atom": 13, "magnetic_order": "none"}, "notes_on_the_results": {"notes": ["Within 1.5 eV of the Fermi level the density of states, per eV and atom and averaged over about 0.1 eV, is highest (1.08) at +0.40 eV. It stays above half of that from +0.18 to +1.23 eV. Within 1.5 eV of the Fermi level it is lowest (0.33) at −0.10 eV."]}, "run_times": {"this_property": ["Our DFT code, r²SCAN single point with density of states (4 atoms, 9×9×9 k-mesh, 4,624-point k-mesh for the density of states): 19 s on 16 vCPUs (AMD EPYC)."]}}